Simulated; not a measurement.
{"formula": "Hg2Ge2AsP3", "space_group": "C2", "property": "point defect", "of": {"defect": "C on P's site", "site": ["P", "2b", 0, 0.2701, 0.5]}, "method": {"name": "HSE06 supercell at one k-point, with the atoms held where r²SCAN left them after a search in PBEsol, and corrected for its size", "program": "VASP 6.6.1, with our DFT code for the band gap and the permittivities, and pydefect 0.10.1 for the correction", "known_error": "Only two deep acceptors' levels were checked, which were 0.06 and 0.13 eV deeper than measured; those tests had no host whose gap r²SCAN closes."}, "notes": ["A shallow level's depth isn't the hybrid's own, since the model takes its mass and permittivity from the study in r²SCAN.", "The remaining notes are on the crystal's structure and ground state.", "The ground state's two gaps alone don't show whether spin–orbit coupling has inverted the bands."], "caution": "Some of these results are doubtful; see the notes after them.", "structure": {"cell": {"a": 12.421, "b": 5.773, "c": 5.803, "beta": 117.37}, "sites": [["Hg", "4c", 0.1303, 0, 0.8684], ["Ge", "4c", 0.1263, 0.4854, 0.38], ["As", "2a", 0, 0.7164, 0], ["P", "2b", 0, 0.2701, 0.5], ["P", "4c", 0.2494, 0.2365, 0.282]], "relaxed_in": "r²SCAN", "starting_structure": "a calculated one from the Open Quantum Materials Database"}, "values": {"host_band_gap_eV": 0.49, "stable_charges": [0, -1], "transition_levels": [{"charges": "0/-1", "above_valence_band_eV": 0.0, "below_conduction_band_eV": 0.49, "kind": "shallow acceptor"}]}, "ground_state": {"method": "r²SCAN", "program": "our DFT code", "energy_above_hull_meV_per_atom": 22, "magnetic_order": "none"}, "notes_on_the_results": {"notes": ["Charges from +1 to −1 were calculated, in a supercell of 48 atoms whose images lie 10.7 Å apart. There, at one mean-value k-point, away from Γ, VASP relaxed twelve defect structures with PBEsol, and then, with r²SCAN, the best at each charge that the defect held. A relaxation stops, often at its first step in the second functional, once it is predicted to gain under 4 meV more in the first or 8 meV in the second, and that gain is counted. One that runs out of steps may have up to 50 meV left. The size correction (after Kumagai and Oba) uses a static permittivity of 19 to 21 by axis, from our DFT code's perturbation theory with r²SCAN. That functional gives this crystal a direct gap of only 0.09 eV, so the permittivity is a rough one, from a coarse k-mesh that avoids the points of high symmetry. Of two sites it is on the one that is lowest at a charge of −1, by 0.14 eV in PBEsol. Its other charges were started only there, and on another site its levels may differ.", "VASP then ran HSE06 on two of the defect's structures and on the perfect cell, with the atoms held. Those are the states that were stable in r²SCAN or might become so, and the hybrid hasn't tested any other charge. The valence-band top is the perfect cell's highest level, moved by r²SCAN's step from its k-point to the true top, and the gap of 0.5 eV is HSE06's by our DFT code. Spin–orbit coupling is left out, and may narrow that gap by up to a few tenths of an eV.", "As the Fermi level rises through the gap, the defect's charge goes from 0 to −1. (0/−1) is shallow: no deeper state of its hole was found, and a hydrogen-like model with a calculated band mass of 0.21 free-electron masses binds it by under 0.01 eV. No positive state was found to be stable in the gap.", "Counting from the valence-band top, the study from r²SCAN's energies, in the same gap, has (0/−1) shallow, under 0.01 eV from the valence-band top by a hydrogen-like model.", "At a charge of −1, it has 2 Ge at 1.97 Å and 2 Hg at 2.25 Å, where P had 2 Ge at 2.34 Å and 2 Hg at 2.54 Å.", "In HSE06 some of the charge is in a band at a charge of 0, so that state is left out.", "These further numbers aren't settled. A state at a charge of 0 isn't counted, since some of the charge is in a band. If it is counted, then by HSE06's own states, at 0 and −1, (0/−1) lies 0.16 eV inside the valence band. The energy of so spread a hole depends on the cell. At its one k-point, the perfect crystal's highest filled level lies 0.37 eV below the valence-band top, and the hole gains up to 0.12 eV by exchange with itself.", "With so narrow a gap in r²SCAN the bands are far from parabolic, so the band mass is rough, and so is a shallow level's depth. Only the nearest neighbours are listed, so longer bonds may be left out.", "The remaining notes are on the crystal's structure and ground state.", "In r²SCAN, a gap as narrow as this crystal's is often half the real one, or less."]}, "run_times": {"this_property": ["Our DFT code, r²SCAN single point (8 atoms, 48 k-points): 9 s on 4 vCPUs (Intel Xeon Platinum 8488C).", "Our DFT code, HSE06 single point (8 atoms, 75 k-points): 58 s on 16 vCPUs (AMD EPYC).", "Our DFT code, HSE06 single point with band energies (8 atoms, 75 k-points, bands at 5 k-points): 1.8 min on 16 vCPUs (AMD EPYC).", "Our DFT code, r²SCAN single point with band energies (8 atoms, 5×5×5 k-mesh, bands at 4 k-points): 12 s on 4 vCPUs (AMD EPYC).", "Our DFT code, r²SCAN DFPT permittivity and Born charges with their ground state (8 atoms, 50 k-points): 1.9 min on 16 vCPUs (AMD EPYC).", "Our DFT code, r²SCAN DFPT Γ-point phonons with their ground state (8 atoms, 50 k-points): 11 min on 16 vCPUs (AMD EPYC).", "pydefect, finite-size charge corrections, 13 runs: 2 to 3 s each on 4 vCPUs (AMD EPYC), summing to 30 s.", "Its runs, timed or not, include those on the perfect crystal, and the semilocal search for the defect's structures."]}}